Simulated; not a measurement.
{"formula": "SrNiSiN", "space_group": "P4/nmm", "property": "Bader charges", "method": {"name": "r²SCAN, with Bader's analysis of the density", "program": "our DFT code", "known_error": "In our tests on over 100 crystals, our DFT code's and VASP's mean charges of an element differed by 0.01 e in the median, and by about 0.3 e at most, in perchlorates, where our DFT code's match a calculation with all the electrons."}, "notes": ["A Bader charge is not an oxidation state: in a salt it's usually smaller, and in an alloy it also counts how the atoms share the space.", "Our own script averages the atoms' charges, and gives any maximum of the density on a bond between two like atoms of a non-metal or metalloid to those atoms.", "Electrons between the atoms, as in an electride, count as an atom's unless the density has a maximum there."], "structure": {"origin_choice": 2, "cell": {"a": 3.77, "c": 8.712}, "sites": [["Sr", "2c", 0.25, 0.25, 0.3529], ["Ni", "2a", 0.75, 0.25, 0], ["Si", "2c", 0.25, 0.25, 0.847], ["N", "2c", 0.25, 0.25, 0.6532]], "relaxed_in": "r²SCAN", "starting_structure": "a calculated one from the Alexandria database"}, "values": {"mean_charges_e": {"Sr": 1.47, "Ni": -0.46, "Si": 1.09, "N": -2.11}, "mean_basin_volumes_Å3": {"Sr": 16.9, "Ni": 15.0, "Si": 11.8, "N": 18.3}}, "ground_state": {"method": "r²SCAN", "program": "our DFT code", "energy_above_hull_meV_per_atom": 42, "magnetic_order": "none"}, "run_times": {"this_property": ["Our DFT code, r²SCAN single point with Bader charges (8 atoms, 726 k-points): 20 s on 4 vCPUs (AMD EPYC)."]}}